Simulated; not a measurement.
{"formula": "PuPb2", "space_group": "I4_1/amd", "property": "a calculation that gave no result", "of": {"calculation": "small strains"}, "method": {"name": "small strains, for the crystal as relaxed in r²SCAN", "program": "The DFT code for the ground state"}, "notes": ["The remaining notes are on the crystal's structure and ground state.", "A partly filled 5f shell has several states in r²SCAN, and a calculation can end in one that is up to 0.1 eV per atom above the lowest, with another gap and another ranking of the magnetic orders. In our tests, r²SCAN's volumes for metals with moments on plutonium ran from 6% too small to 10% too large.", "The ground state's moments on plutonium are the spins alone, without the orbital moments that spin–orbit coupling brings. The real moments on plutonium, and their order, may be quite different, and in many such metals they vanish.", "DFT can miss strong correlation in the 5f bands of plutonium, so the real states at the Fermi level may be quite different.", "r²SCAN can give a metal moments that are too large, or that the real one lacks, and can choose the wrong order."], "caution": "The crystal's structure or ground state is in some doubt; see the notes after the results.", "structure": {"origin_choice": 2, "cell": {"a": 4.754, "c": 30.72}, "sites": [["Pu", "8e", 0, 0.25, 0.2987], ["Pb", "8e", 0, 0.25, 0.1235], ["Pb", "8e", 0, 0.25, 0.7879]], "relaxed_in": "r²SCAN", "starting_structure": "a calculated one from the Materials Project"}, "ground_state": {"method": "r²SCAN", "program": "dft", "energy_above_hull_meV_per_atom": 19, "magnetic_order": "antiferromagnetic"}, "notes_on_the_results": {"notes": ["A strained cell's electrons did not reach self-consistency.", "The remaining notes are on the crystal's structure and ground state.", "In its magnetic order, a distortion strains the crystal by up to 0.8% and shifts atoms by up to 0.03 Å, which is averaged out in the structure that is given."]}, "run_times": {"this_calculation": ["r²SCAN relaxation in a fixed cell for the elastic constants, 5 runs (24 atoms, 500 k-points, spin-polarised): from 15 min (3 steps) to 67 min (4 steps) on 32 vCPUs, summing to 2.3 h.", "r²SCAN relaxation in a fixed cell for the elastic constants, with its SCF unconverged, 8 runs (24 atoms, 500 k-points, spin-polarised): 21 to 87 min each on 32 vCPUs (Intel Xeon), summing to 4.9 h.", "Together these used 228 vCPU-hours."]}}